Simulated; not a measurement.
{"formula": "C17H14Cl2N2O2", "space_group": "P-1", "property": "effective masses", "method": {"name": "r²SCAN+rVV10 without spin–orbit coupling or phonons, as the bare bands' conductivity masses, averaged over each edge's carriers at 300 K", "program": "The DFT code and BoltzTraP2 26.3.1", "known_error": "We have no test on crystals of molecules or on bands as narrow as its electrons', whose masses depend strongly on the functional, and whose real carriers often hop as small polarons."}, "notes": ["A carrier's mass is the harmonic mean over directions.", "The distance to the next band is the least at one k-point, among the states within 0.1 eV of the edge.", "Values are capped at 50 mₑ. A heavier mass is only rough, and the interpolation's noise can make it far too light.", "Coordinates of k are in the reciprocal axes of the conventional cell."], "caution": "The crystal's structure or ground state is in some doubt; see the notes after the results.", "structure": {"cell": {"a": 6.928, "b": 8.071, "c": 13.744, "alpha": 87.82, "beta": 80.59, "gamma": 73.38}, "sites": [["C", "2i", 0.0306, 0.1494, 0.1504], ["C", "2i", 0.0725, 0.2663, 0.0806], ["C", "2i", 0.0832, 0.8431, 0.2014], ["C", "2i", 0.1154, 0.9704, 0.1324], ["C", "2i", 0.1753, 0.6721, 0.1781], ["C", "2i", 0.1951, 0.2108, 0.9893], ["C", "2i", 0.2284, 0.4751, 0.6892], ["C", "2i", 0.2414, 0.9115, 0.0407], ["C", "2i", 0.2446, 0.1726, 0.4713], ["C", "2i", 0.2755, 0.0361, 0.9687], ["C", "2i", 0.2906, -0.0062, 0.4546], ["C", "2i", 0.301, 0.2767, 0.3976], ["C", "2i", 0.301, 0.6278, 0.0859], ["C", "2i", 0.3893, 0.921, 0.3654], ["C", "2i", 0.4068, 0.2116, 0.3018], ["C", "2i", 0.4482, 0.0269, 0.2884], ["C", "2i", 0.4478, 0.0543, 0.8016], ["H", "2i", -0.0115, 0.8838, 0.2724], ["H", "2i", 0.0051, 0.4034, 0.0955], ["H", "2i", 0.0694, 0.8071, 0.7806], ["H", "2i", 0.0875, 0.5826, 0.6945], ["H", "2i", 0.1598, 0.57, 0.2293], ["H", "2i", 0.1644, 0.2282, 0.5421], ["H", "2i", 0.1875, 0.356, 0.6803], ["H", "2i", 0.2226, 0.3057, 0.9348], ["H", "2i", 0.332, 0.4927, 0.6231], ["H", "2i", 0.379, 0.4925, 0.0681], ["H", "2i", 0.4049, 0.539, 0.77], ["H", "2i", 0.4223, 0.7835, 0.352], ["H", "2i", 0.4147, 0.1942, 0.8078], ["H", "2i", 0.4272, 0.8357, 0.8694], ["O", "2i", 0.3199, 0.4595, 0.7752], ["O", "2i", 0.4608, 0.3075, 0.234], ["N", "2i", 0.333, 0.7421, 0.0188], ["N", "2i", 0.3886, 0.9684, 0.8786], ["Cl", "2i", 0.2179, 0.8671, 0.5506], ["Cl", "2i", 0.2505, 0.4956, 0.4206]], "relaxed_in": "r²SCAN+rVV10", "starting_structure": "a measured one from the Crystallography Open Database"}, "values": {"electron_mass_mₑ": 3.1, "electron_masses_by_direction_mₑ": {"at 5° from [10−1]": 1.4, "at 23° from a": 4.1, "at 3° from the normal to the ac plane": 46}, "electron_density_of_states_mass_mₑ": 4.5, "effective_density_of_conduction_states_at_300_K_per_cm3": 2.4e+20, "conduction_bottom_at": "zone-boundary point k = (0, 0.5, −0.5)", "distance_to_the_next_conduction_band_eV": 0.13, "hole_mass_mₑ": 1.2, "hole_masses_by_direction_mₑ": {"at 15° from the normal to the ab plane": 0.5, "at 15° from a": 1.9, "normal to the ac plane": "over 50"}, "hole_density_of_states_mass_mₑ": 2.6, "effective_density_of_valence_states_at_300_K_per_cm3": 1.1e+20, "valence_top_at": "zone-boundary point k = (0.5, 0, 0.5)", "distance_to_the_next_valence_band_eV": 0.49}, "ground_state": {"method": "r²SCAN+rVV10", "program": "dft", "energy_above_hull_meV_per_atom": 284, "magnetic_order": "none"}, "notes_on_the_results": {"notes": ["Holes, whose edge lies at the zone-boundary point k = (0.5, 0, 0.5): 0.50 mₑ at 15° from the normal to the ab plane, 1.91 at 15° from a and 190 normal to the ac plane, with a harmonic mean of 1.19. Their density-of-states mass, with all bands and valleys, is 2.61 mₑ. At the edge's own wavevector, the next band lies 0.67 eV lower. Among the states within 0.1 eV of the edge, that vertical distance falls to about 0.49 eV.", "The remaining notes are on the crystal's structure and ground state.", "In our tests on crystals of molecules, so narrow a gap in r²SCAN+rVV10 was typically 25 to 40% narrower than HSE06's, which may itself be too narrow."]}, "run_times": {"this_property": ["r²SCAN+rVV10 single point with band energies, 5 runs (74 atoms, 18 k-points): from 14 s (bands at 42 k-points) to 2.2 min (bands at 320 k-points) on 16 vCPUs, summing to 5.8 min.", "BoltzTraP2, band interpolation and Boltzmann transport (74 atoms, 4 bands, 555 irreducible k-points): 4 s on 4 vCPUs (AMD EPYC).", "Together these used 93 vCPU-minutes."]}}